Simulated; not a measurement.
{"formula": "Sr3Mn2VO9", "space_group": "P2/c", "property": "altermagnetism and spin splitting", "method": {"name": "r²SCAN+U (U = 1.7 eV on Mn and 1 eV on V)", "program": "dft", "known_error": "Its classing of a given order agreed with a second analysis for all 137 antiferromagnets in our tests, so it is as sure as the calculated order and structure."}, "notes": ["The remaining notes are on the crystal's structure and ground state.", "In our tests on oxides, the gap in r²SCAN with a U missed measured ones by 0.5 eV on average, and was about as often too wide as too narrow.", "r²SCAN+U can choose the wrong magnetic order, or give one to a crystal that really has none."], "values": {"is_altermagnet": false, "largest_spin_moment_within_a_sphere_μB": 2.98}, "structure": {"cell": {"a": 6.665, "b": 5.476, "c": 9.388, "beta": 90.66}, "sites": [["Sr", "2e", 0, 0.2453, 0.25], ["Sr", "4g", 0.3286, 0.2424, 0.5837], ["Mn", "4g", 0.1628, 0.2493, 0.9175], ["V", "2f", 0.5, 0.2589, 0.25], ["O", "2a", 0, 0, 0], ["O", "2c", 0, 0.5, 0], ["O", "2e", 0, 0.7367, 0.25], ["O", "4g", 0.3348, 0.0161, 0.8321], ["O", "4g", 0.3363, 0.2444, 0.087], ["O", "4g", 0.3413, 0.4741, 0.3326]], "relaxed_in": "r²SCAN+U (U = 1.7 eV on Mn and 1 eV on V)", "starting_structure": "a calculated one from the Alexandria database"}, "ground_state": {"method": "r²SCAN+U", "program": "dft", "energy_above_hull_meV_per_atom": 48, "magnetic_order": "antiferromagnetic"}, "notes_on_the_results": {"notes": ["In the calculated order, spins are parallel out to 3.80 Å, and opposed in half of the Mn–Mn pairs at 3.83 Å and in half at 5.43 Å. The real crystal's pattern can be another.", "It isn't an altermagnet, since a translation takes one spin's atoms to the other's, which makes the two spins' bands the same at every k-point. None of the orders that were searched is one.", "The remaining notes are on the crystal's structure and ground state.", "The crystal's relaxation began in space group P-3m1 with 15 atoms in the primitive cell, and didn't keep that symmetry.", "Against the structure on which the magnetic orders were first compared, the lowest one's relaxation shifts atoms by up to 0.12 Å."]}}